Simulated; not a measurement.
{"material": "A free film of polar orthorhombic (Pmn2₁) HfO2 with (010) faces, 2 layers of cations thick, at its crystal's own lattice, bare", "series": ["A free film of HfO2 with faces that come from the fluorite cube's {100}, 2 layers of cations thick, at its crystal's own lattice, bare. What changes is the phase and its face.", "A free film of polar orthorhombic (Pmn2₁) HfO2 with (010) faces, at its crystal's own lattice, bare. What changes is the thickness."], "method": "Plane-wave PAW DFT in VASP 6.6.1, with static nuclei and a 600 eV cutoff, on a neutral periodic film of Hf4O8 with 14 Å of vacuum and a dipole correction. It was cut from the crystal's r²SCAN+rVV10 structure (indexed on a cell of 3.406, 5.131 and 3.787 Å at 90.0°, 90.0° and 90.0°), with a face of 5.093 × 5.093 Å at 96.1°. Energies are on a 2×2 k-mesh that is shifted off Γ. Levels are on a 2×2 one with Γ, which can miss a band's edge, and so are HSE06's energies, as differences from r²SCAN+rVV10's. One-shot HSE06 is HSE06's energy and levels on r²SCAN+rVV10's orbitals, without self-consistency. There is no vibrational energy, substrate or electrode. The learned potential PET-MAD, with an electrostatic term of ours, relaxed 173 arrangements of a face on 1 cut between the layers of cations, with the inside held, and then 10 whole films. With its steps, r²SCAN+rVV10 relaxed 1 structure. No larger cell was searched, and no other phase unless the film fell into it. Every atom was free, with no symmetry. The other functionals' values are single points on that structure and on its crystal's. By our own marks, a film keeps its phase if at most a twentieth of its middle layers' bonds break, as few are new, and as vectors they lie within 0.35 Å of the crystal's on average. A bond that moves by over 1.2 Å counts as broken. Though it passes these marks, we count 1 of its relaxed structures as having left the phase, since the symmetry, within 0.2 Å and apart from any hydrogen, forbids a polarisation along the crystal's.", "known_errors": ["r²SCAN+rVV10's bare surface energies, as means over Wulff shapes, against 17 measured on oxides, nearly all by calorimetry on powders: 28% off on average (our mark is 25%), and 7 are too large in size; the changes between them are 79% off (mark 50%), and 37 of 49 go the right way. This missed our marks. The measurements disagree too: monoclinic ZrO2 has 3.45 J/m² by its heat of solution (Radha et al., 2009), and 1.93 by that of adsorbing water (Drazin and Castro, 2015).", "r²SCAN+rVV10's shifts of the outer atoms, against 18 from diffraction on TiO2, Al2O3, MgO and ZnO: 64% off on average (our mark is 40%), and 12 are too large in size; 16 of 18 have the right sign. This missed our marks.", "The crystals' ionisation energies in HSE06, one-shot or self-consistent, against 9 from photoemission on oxides and GaN: 7% off on average (our mark is 10%), and 3 are too large in size; the changes between them are 71% off (mark 50%), and 24 of 27 go the right way. This missed our marks.", "A search with twice the effort, from another seed, found a lower form, by over 0.02 J/m², in 0 of 40 bare films that keep their phase. The largest gain was 0.00 J/m², or 0% of their mean surface energy.", "The records give the forms so found, but a film with no such start may have missed as much.", "In PBEsol, Quantum ESPRESSO's energies for each area differ from VASP's by 1.1% on average, in 82 of our bare films.", "On average over the 348 of our bare HfO2 films that had both, one-shot HSE06 differs from self-consistent HSE06 by 0.3% in the energy for each area, +0.05 eV (+0.6%) in the ionisation energy and +0.13 eV (+2.5%) in the gap.", "Another code, our DFT code, with its own PAW files, puts the polar, antipolar and tetragonal crystals' r²SCAN+rVV10 energies over the monoclinic's within 2.1 meV per cation of VASP's, and within 3.5%."], "doubts": ["Some of these results are doubtful; see the notes after them."], "thickness_at_the_crystal's_density_nm": 0.51, "r²SCAN+rVV10_phase": "Of the 16 bonds that its middle has as cut, it has broken 0, and it has made 0 new. As vectors they lie 0.18 Å from the crystal's. The coordination there is 4.7. That passes our marks, but it has left its polar phase: within 0.2 Å, with all its cations alike and apart from any hydrogen, it has the symmetry Pmmn, which forbids a polarisation along the crystal's.", "energies": {"about": "The film's energy over that of its crystal, for the area of its two faces, so it's their mean.", "excess_energy_J_per_m2": {"r²SCAN+rVV10": 1.154, "r²SCAN": 0.906, "PBEsol": 0.865, "LDA": 1.13, "one-shot HSE06": 0.739, "HSE06": 0.738, "spread_as_percent_of_the_main_value": 36}, "the_compound's_usual_phase": "monoclinic (P2₁/c)", "the_film's_energy_over_that_phase's_crystal_meV_per_cation": {"r²SCAN+rVV10": 1038.9, "r²SCAN": 854.2, "PBEsol": 811.2, "LDA": 1010.3, "one-shot HSE06": 730.9, "HSE06": 729.8}, "its_own_crystal's_part_of_that_meV_per_cation": {"r²SCAN+rVV10": 109.9, "r²SCAN": 125.0, "PBEsol": 115.1, "LDA": 101.0, "one-shot HSE06": 136.2, "HSE06": 135.6}}, "r²SCAN+rVV10_stress": {"about": "The film's stress beyond its crystal's, as the mean of its two faces. It's positive where a face would shrink, and x is along the cell's first axis.", "excess_stress_N_per_m": {"xx": 1.37, "yy": 2.01, "xy": 3.04}}, "levels_eV": {"the_top's_vacuum_over_the_bottom's": {"r²SCAN+rVV10": 0.0, "r²SCAN": 0.0, "PBEsol": 0.0, "LDA": 0.0, "HSE06": 0.0}, "about_the_edges": "Against the vacuum beside each face. The film's own edges are its last filled and first empty levels, wherever in the film they lie.", "the_film's_own_edges": {"r²SCAN+rVV10": {"top": {"ionisation_energy": 8.25, "electron_affinity": 3.11}, "bottom": {"ionisation_energy": 8.25, "electron_affinity": 3.11}, "gap": 5.13}, "one-shot HSE06": {"top": {"ionisation_energy": 9.03, "electron_affinity": 2.61}, "bottom": {"ionisation_energy": 9.03, "electron_affinity": 2.61}, "gap": 6.42}, "HSE06": {"top": {"ionisation_energy": 9.01, "electron_affinity": 2.71}, "bottom": {"ionisation_energy": 9.01, "electron_affinity": 2.71}, "gap": 6.3}}, "a_triplet's_energy_over_this_state_in_r²SCAN+rVV10": "about 5.8. "}, "r²SCAN+rVV10_structure": {"about": "Coordinations are Hoppe's effective ones, with their weighted bond lengths. An anion's charge is Bader's, with its hydrogens'. A face's anions are those down to 1.2 Å under its outer layer of cations.", "space_group_within_0.05_A": "Pmmn", "its_cut_leaves_two_like_faces": true, "the_crystal": {"coordination": 6.7, "bond_A": 2.128, "bader_charge_e": 2.66, "anions": ["4 O on 3 cations at 2.09 Å, -1.31 e", "4 O on 4 cations at 2.19 Å, -1.34 e"]}, "layers_of_cations_from_the_top": {"coordination": [4.7, 4.7], "bond_A": [2.038, 2.038], "bader_charge_e": [2.59, 2.59]}, "spacings_between_them_A": [2.465], "their_changes_from_the_crystal's_percent": [1.2], "each_face's_anions_and_any_foreign_ones_inside": {"top": ["2 O on 2 cations at 1.97 Å, -1.24 e", "2 O on 4 cations at 2.22 Å, -1.35 e"], "bottom": ["2 O on 2 cations at 1.97 Å, -1.24 e", "2 O on 4 cations at 2.22 Å, -1.35 e"]}, "cell_A": [[5.093, 0.0, 0.0], [-0.539, 5.065, 0.0], [0.0, 0.0, 18.5]], "fractional_positions": {"O": "0.2596 0.7404 0.6207; 0.7596 0.2403 0.6206; 0.2597 0.2404 0.5248; 0.7597 0.7404 0.5248; 0.7598 0.2406 0.4752; 0.2598 0.7406 0.4752; 0.7599 0.7405 0.3793; 0.2599 0.2405 0.3793", "Hf": "0.0096 0.4903 0.5666; 0.5096 0.9903 0.5666; 0.0098 0.9907 0.4334; 0.5098 0.4906 0.4334"}}, "notes_on_the_results": {"doubts": ["This film has left the phase that it was cut from, so its values are those of what it became, and its energy for each area isn't that phase's surface energy. "]}, "run_times": ["a crystal's r²SCAN+rVV10 relaxation in VASP, with steps from PET-MAD, 6 runs (12 atoms): 264 to 519 s each on 8 vCPUs (AMD EPYC).", "a search of the faces with the learned potential PET-MAD, 2 runs (12 atoms): 52 to 66 s each on 16 vCPUs (AMD EPYC).", "a film's r²SCAN+rVV10 relaxation in VASP, with steps from PET-MAD (12 atoms): 142 s on 8 vCPUs (Intel Xeon).", "a film's single points in VASP, in r²SCAN+rVV10, r²SCAN, PBEsol and the LDA, with Bader's charges by critic2 (12 atoms): 244 s on 8 vCPUs (AMD EPYC).", "a film's r²SCAN+rVV10 single point in VASP, as a triplet (12 atoms): 231 s on 8 vCPUs (AMD EPYC).", "a film's one-shot HSE06 single point in VASP, after one in r²SCAN+rVV10 (12 atoms): 75 s on 16 vCPUs (AMD EPYC).", "a film's HSE06 single point in VASP, after one in r²SCAN+rVV10 (12 atoms): 310 s on 16 vCPUs (AMD EPYC).", "a crystal's single points in VASP, in r²SCAN+rVV10, r²SCAN, PBEsol and the LDA, with Bader's charges by critic2, 2 runs (12 atoms): 183 to 302 s each on 8 vCPUs (AMD EPYC).", "a crystal's one-shot HSE06 single point in VASP, after one in r²SCAN+rVV10, 3 runs (12 atoms): 73 to 155 s each on 8 vCPUs (AMD EPYC, Intel Xeon).", "a crystal's HSE06 single point in VASP, after one in r²SCAN+rVV10 (12 atoms): 476 s on 16 vCPUs (AMD EPYC).", "a crystal's HSE06 single point in VASP, after one in r²SCAN+rVV10, 2 runs (12 atoms): 583 to 634 s each on 32 vCPUs (AMD EPYC).", "a crystal's r²SCAN+rVV10 relaxation in VASP, with steps from PET-MAD, 3 runs (12 to 24 atoms): 415 to 482 s each on 16 vCPUs (AMD EPYC).", "a crystal's single points in VASP, in r²SCAN+rVV10, r²SCAN, PBEsol and the LDA, with Bader's charges by critic2 (12 atoms): 176 s on 16 vCPUs (AMD EPYC)."]}